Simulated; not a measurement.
{"formula": "NiS6F2", "space_group": "C2/m", "property": "phonon spectrum", "method": {"name": "harmonic phonons by finite displacements in r²SCAN+rVV10", "program": "The DFT code for the forces and phonopy 4.13 for the dynamical matrices, with our own scripts for the force constants, their interpolation and the sums", "known_error": "In our tests of r²SCAN on insulators without moments, the highest optical frequency at Γ, without any longitudinal shift, was typically 1.3% from the measured one (91 crystals) and the entropy at 298 K 1.2% (62), with nine in ten within about 6 and 4%, but one soft polar mode was 30% too low. Those tests had phonopy's usual interpolation, and not this one, which hasn't been tested against measurement. It's least sure for the softest sound waves, which it can make too stiff or too soft, and so for the displacements, above all in layers, chains or molecules."}, "notes": ["The force constants are from frozen waves at 6 distinct wavevectors, on a superlattice that is at least 8 Å across.", "The LO–TO splitting is from Born charges and ε∞ found by perturbation theory with r²SCAN.", "The optical frequencies at Γ are without the shift of the longitudinal modes.", "The sums over the modes are given whether or not the crystal survives to each temperature, and leave out anharmonicity and thermal expansion.", "An instability between the calculated wavevectors could be missed, as could a weak one to a uniform strain.", "The Debye temperature is that of a Debye spectrum with the same mean frequency, and can lie far from the usual one, which rests on the sound waves.", "Wavevectors q are in the reciprocal axes of the conventional cell. After ≡ comes the shortest equivalent one.", "The remaining notes are on the crystal's structure and ground state.", "The gap in r²SCAN+rVV10 is typically 20 to 30% too narrow, by our tests."], "caution": "Some of these results are doubtful; see the notes after them.", "values": {"has_imaginary_modes": false, "highest_frequency_cm-1": 647, "optical_frequencies_at_gamma_cm-1": [61, 92, 98, 121, 132, 161, 188, 189, 192, 200, 217, 239, 242, 283, 322, 339, 355, 390, 415, 428, 510, 516, 538, 627], "highest_longitudinal_frequency_at_gamma_cm-1": 647, "frequencies_at_zone_boundary_cm-1": {"q = (1, 0, 0) ≡ (0, 1, 0)": [38, 48, 68, 80, 81, 85, 134, 140, 147, 173, 182, 191, 195, 226, 232, 242, 286, 322, 343, 356, 398, 416, 427, 512, 515, 548, 632], "q = (1/2, 1/2, 0)": [41, 44, 71, 71, 89, 93, 131, 142, 151, 171, 174, 197, 203, 226, 235, 238, 282, 312, 348, 350, 406, 407, 433, 510, 516, 539, 634], "q = (1/2, 1/2, 1/2)": [42, 56, 76, 80, 90, 110, 125, 139, 153, 171, 182, 189, 197, 224, 232, 242, 285, 315, 345, 349, 397, 420, 433, 512, 514, 538, 628], "q = (1, 0, 1/2)": [49, 60, 82, 91, 103, 104, 127, 137, 157, 172, 172, 195, 200, 229, 232, 235, 271, 311, 345, 351, 403, 414, 434, 511, 515, 538, 631], "q = (0, 0, 1/2)": [54, 59, 75, 89, 89, 101, 140, 144, 149, 152, 170, 195, 204, 222, 236, 241, 273, 311, 346, 349, 405, 412, 438, 507, 519, 538, 628]}, "dispersion_cm-1": {"(ζ, 0, 0)": {"ζ = 0": [0, 0, 0, 61, 92, 98, 121, 132, 161, 188, 192, 195, 200, 217, 239, 242, 287, 322, 340, 355, 390, 416, 428, 510, 516, 538, 627], "ζ = 1/2*": [43, 45, 70, 76, 77, 100, 129, 142, 152, 169, 175, 198, 204, 224, 233, 238, 281, 312, 348, 350, 405, 408, 433, 510, 516, 540, 633], "ζ = 1": [38, 48, 68, 80, 81, 85, 134, 140, 147, 173, 182, 191, 195, 226, 232, 242, 286, 322, 343, 356, 398, 416, 427, 512, 515, 548, 632]}, "(0, ζ, 0)": {"ζ = 0": [0, 0, 0, 61, 92, 98, 121, 132, 172, 188, 189, 197, 200, 217, 239, 242, 283, 322, 339, 355, 390, 415, 428, 510, 516, 538, 648], "ζ = 1/2*": [22, 36, 56, 71, 84, 90, 129, 132, 162, 180, 187, 194, 195, 222, 236, 242, 285, 322, 341, 355, 394, 415, 427, 511, 516, 543, 641], "ζ = 1": [38, 48, 68, 80, 81, 85, 134, 140, 147, 173, 182, 191, 195, 226, 232, 242, 286, 322, 343, 356, 398, 416, 427, 512, 515, 548, 632]}, "(0, 0, ζ)": {"ζ = 0": [0, 0, 0, 61, 94, 98, 121, 132, 161, 188, 189, 192, 200, 220, 239, 242, 285, 322, 339, 355, 390, 415, 428, 510, 516, 538, 627], "ζ = 1/4*": [39, 48, 73, 75, 94, 95, 109, 142, 167, 170, 175, 198, 199, 220, 237, 243, 281, 315, 344, 351, 397, 415, 433, 509, 517, 538, 628], "ζ = 1/2": [54, 59, 75, 89, 89, 101, 140, 144, 149, 152, 170, 195, 204, 222, 236, 241, 273, 311, 346, 349, 405, 412, 438, 507, 519, 538, 628]}}, "density_of_states": {"bin_width_cm-1": 40, "percent_of_modes": [2, 11, 11, 8, 15, 10, 4, 6, 8, 2, 9, 0, 7, 4, 0, 4, 0]}, "mean_frequency_cm-1": 260, "mean_frequency_by_element_cm-1": {"Ni": 235, "S": 261, "F": 270}, "debye_temperature_of_the_mean_frequency_K": 499, "widest_gap_cm-1": 80, "branch_groups": [{"branches": 13, "range_cm-1": [0, 204], "kinetic_energy_percent": {"S": 64, "F": 24, "Ni": 12}}, {"branches": 3, "range_cm-1": [216, 244], "kinetic_energy_percent": {"S": 61, "F": 24, "Ni": 15}}, {"branches": 1, "range_cm-1": [271, 287], "kinetic_energy_percent": {"F": 44, "Ni": 32, "S": 24}}, {"branches": 1, "range_cm-1": [311, 322], "kinetic_energy_percent": {"S": 82, "Ni": 16}}, {"branches": 2, "range_cm-1": [339, 356], "kinetic_energy_percent": {"S": 95}}, {"branches": 2, "range_cm-1": [390, 420], "kinetic_energy_percent": {"S": 97}}, {"branches": 1, "range_cm-1": [427, 438], "kinetic_energy_percent": {"S": 99}}, {"branches": 2, "range_cm-1": [507, 519], "kinetic_energy_percent": {"S": 99}}, {"branches": 1, "range_cm-1": [538, 548], "kinetic_energy_percent": {"F": 99}}, {"branches": 1, "range_cm-1": [628, 647], "kinetic_energy_percent": {"F": 60, "Ni": 40}}], "zero_point_energy_meV_per_atom": 48.4, "vibrational_free_energy_meV_per_atom": {"50 K": 48, "100 K": 45, "200 K": 30, "298 K": 6, "600 K": -106, "1000 K": -313}, "vibrational_entropy_J_per_K_mol_atoms": {"50 K": 3.1, "100 K": 8.9, "200 K": 19.2, "298 K": 27.2, "600 K": 43.1, "1000 K": 55.5}, "isochoric_heat_capacity_J_per_K_mol_atoms": {"50 K": 5.4, "100 K": 11.5, "200 K": 18.3, "298 K": 21.3, "600 K": 23.9, "1000 K": 24.5}, "isochoric_specific_heat_at_298_K_J_per_g_K": 0.662, "mean_on_site_force_constant_N_per_m": {"Ni": 304, "S": 170, "F": 125}, "rms_displacement_along_one_axis_at_298_K_Å": {"Ni": 0.124, "S": 0.128, "F": 0.183}, "rms_displacement_along_one_axis_at_0_K_Å": {"Ni": 0.048, "S": 0.057, "F": 0.079}, "rms_displacement_by_axis_at_298_K_Å": {"Ni": {"a": 0.109, "b": 0.118, "c": 0.153}, "S": {"a": 0.12, "b": 0.127, "c": 0.148}, "F": {"a": 0.192, "b": 0.123, "c": 0.251}}}, "structure": {"cell": {"a": 7.801, "b": 11.214, "c": 4.044, "beta": 108.67}, "sites": [["Ni", "2a", 0, 0, 0], ["S", "4i", 0.2446, 0, 0.4552], ["S", "8j", 0.1214, 0.3534, 0.6883], ["F", "4g", 0, 0.1592, 0]], "relaxed_in": "r²SCAN+rVV10", "starting_structure": "a calculated one from the Open Quantum Materials Database"}, "ground_state": {"method": "r²SCAN+rVV10", "program": "dft", "energy_above_hull_meV_per_atom": 211, "magnetic_order": "none"}, "notes_on_the_results": {"notes": ["For the interpolation, each force constant, apart from the dipoles' part, which is summed by Ewald's method, is shared among its pair's periodic images, with weights that fall as the seventh power of their distance, and the shares are then adjusted to meet Born and Huang's conditions of rotational invariance and zero stress. That leaves the modes at the superlattice's own wavevectors as they were calculated.", "The zone's boundary is listed only where a wave doubles the cell. The softest mode there has 55% of its kinetic energy on F and 45% on S, and moves the atoms mostly along c. F moves furthest.", "The displacements are rough, since they rest on long waves that slide layers, chains or molecules past one another.", "The dispersion's lines are in the reciprocal axes of the conventional cell, and run from Γ up to the wave that doubles the primitive cell. A point with * is interpolated, which is least sure for the lowest branches, and can make a real mode imaginary, or an imaginary one real. At ζ = 0 the longitudinal modes have their shift for that direction. On a superlattice under 10 Å across, a low mode with * can be off by half or more, as one was in our test of HfVGe.", "The remaining notes are on the crystal's structure and ground state.", "The crystal's relaxation began in space group P-1 with 9 atoms in the primitive cell, and ended within 0.03 Å of the higher symmetry of space group C2/m."]}, "run_times": {"this_property": ["r²SCAN+rVV10 single point (9 atoms, 192 k-points): 15 s on 4 vCPUs (AMD EPYC).", "r²SCAN+rVV10 single point, 75 runs: from 6 s (9 atoms, 192 k-points) to 17 s (18 atoms, 96 k-points) on 16 vCPUs (AMD EPYC), summing to 16 min.", "r²SCAN DFPT permittivity and Born charges with their ground state (9 atoms, 160 k-points, further k-points of its own for the field's response): 29 s on 16 vCPUs (AMD EPYC).", "phonopy, phonon spectrum and thermal properties from given force constants (9 atoms): 2 s on 4 vCPUs (AMD EPYC).", "phonopy, phonon spectrum and thermal properties from given force constants (9 atoms): 13 s on 1 vCPU (Intel Xeon).", "phonopy, phonon density of states from given force constants (9 atoms): 5 s on 1 vCPU (Intel Xeon).", "phonopy, phonon dispersion from given force constants (9 atoms): 1 s on 1 vCPU (Intel Xeon).", "Together these used 4.4 vCPU-hours."]}}